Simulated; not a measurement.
{"formula": "Cd4TeS3", "space_group": "R3m", "property": "Raman spectrum", "method": {"name": "harmonic modes at Γ, from force constants by displacements in r²SCAN+rVV10, and Born charges and Raman tensors by perturbation theory in r²SCAN, with Placzek's formula for a powder's areas at 532 nm and 300 K, off resonance", "program": "The DFT code, with our own scripts for the modes, their symmetries and their areas", "known_error": "In our tests on 40 insulators, half of 110 measured Raman lines were met within 1.4%, and nine in ten within 7%."}, "notes": ["Strongest means of largest area. Widths aren't calculated, and a narrow line may stand taller.", "Only a few kinds of bond are examined in naming a mode's motion, so it may also stretch others.", "Polar modes are given at their transverse frequencies, with only the Raman area that is scattered within about 15 cm⁻¹ of those. Their longitudinal and oblique waves scatter at other frequencies, and are left out of the lines, the total and the shares.", "The values leave out spin–orbit coupling.", "The remaining notes are on the crystal's structure and ground state.", "With spin–orbit coupling a gap in r²SCAN+rVV10 is usually too narrow, so it needn't be nearer the real one than the gap without."], "caution": "Some of these results are doubtful; see the notes after them.", "values": {"lines_allowed_by_symmetry": 14, "strongest_line_cm-1": null, "strongest_line_percent_of_area": null, "strongest_line_efficiency_1e-9_per_cm_per_sr": null, "total_efficiency_1e-9_per_cm_per_sr": null, "lines": [{"frequency_cm-1": 23, "symmetry": "E", "area_percent_of_strongest": null, "kinetic_energy_and_motion": "Cd 64%, Te 28%"}, {"frequency_cm-1": 32, "symmetry": "E", "area_percent_of_strongest": null, "kinetic_energy_and_motion": "Cd 79%, S 17%"}, {"frequency_cm-1": 38, "symmetry": "E", "area_percent_of_strongest": null, "kinetic_energy_and_motion": "Cd 83%, S 17%"}, {"frequency_cm-1": 87, "symmetry": "A1", "area_percent_of_strongest": null, "kinetic_energy_and_motion": "Cd 69%, Te 24%"}, {"frequency_cm-1": 96, "symmetry": "A1", "area_percent_of_strongest": null, "kinetic_energy_and_motion": "Cd 87%"}, {"frequency_cm-1": 130, "symmetry": "A1", "area_percent_of_strongest": null, "kinetic_energy_and_motion": "Cd 96%"}, {"frequency_cm-1": 155, "symmetry": "E", "area_percent_of_strongest": null, "kinetic_energy_and_motion": "Cd 51%, Te 49%"}, {"frequency_cm-1": 165, "symmetry": "A1", "area_percent_of_strongest": null, "kinetic_energy_and_motion": "Te 55%, Cd 42%"}, {"frequency_cm-1": 221, "symmetry": "E", "area_percent_of_strongest": null, "kinetic_energy_and_motion": "S 79%, Cd 21%; stretches Cd–S"}, {"frequency_cm-1": 230, "symmetry": "E", "area_percent_of_strongest": null, "kinetic_energy_and_motion": "S 82%, Cd 18%; stretches Cd–S"}, {"frequency_cm-1": 237, "symmetry": "E", "area_percent_of_strongest": null, "kinetic_energy_and_motion": "S 83%, Cd 17%; stretches Cd–S"}, {"frequency_cm-1": 245, "symmetry": "A1", "area_percent_of_strongest": null, "kinetic_energy_and_motion": "S 80%, Cd 18%; stretches Cd–S"}, {"frequency_cm-1": 292, "symmetry": "A1", "area_percent_of_strongest": null, "kinetic_energy_and_motion": "S 88%; stretches Cd–S"}, {"frequency_cm-1": 294, "symmetry": "A1", "area_percent_of_strongest": null, "kinetic_energy_and_motion": "S 90%; stretches Cd–S"}], "optical_modes_by_where_symmetry_allows_them": {"Raman and infrared": "7A1 + 7E"}, "mean_electronic_permittivity": null}, "structure": {"cell": {"a": 4.249, "c": 41.767}, "sites": [["Cd", "3a", 0, 0, 0], ["Cd", "3a", 0, 0, 0.2364], ["Cd", "3a", 0, 0, 0.4906], ["Cd", "3a", 0, 0, 0.745], ["Te", "3a", 0, 0, 0.3038], ["S", "3a", 0, 0, 0.0603], ["S", "3a", 0, 0, 0.5514], ["S", "3a", 0, 0, 0.8058]], "relaxed_in": "r²SCAN+rVV10", "starting_structure": "a calculated one from the Alexandria database"}, "ground_state": {"method": "r²SCAN+rVV10", "program": "dft", "energy_above_hull_meV_per_atom": 39, "magnetic_order": "none"}, "notes_on_the_results": {"notes": ["In r²SCAN+rVV10 the crystal has almost no gap, so any laser would be in resonance.", "In r²SCAN+rVV10 the least direct gap is only 0.21 eV, under our limit of 0.3 eV, below which the response to a field may not be converged.", "In r²SCAN+rVV10 the least direct gap is only 0.21 eV, under our limit of 0.7 eV, below which a response of third order depends strongly on the gap, and may not be converged. So the lines' areas, the permittivity and any longitudinal frequency are unsettled, and nothing that rests on them counts as a value.", "Its lines under 50 cm⁻¹ aren't counted among the strongest, in the shares or in the efficiencies. They lie close to the laser's own line, and their areas go nearly as the inverse square of an unsure frequency. As calculated, and in percent of the strongest line above 50 cm⁻¹, those areas are 1 at 23, under 1 at 32 and under 1 at 38 cm⁻¹.", "By the unsettled areas, the line of largest area above 50 cm⁻¹, at 96 cm⁻¹ and of symmetry A1, has an efficiency of 18727 × 10⁻⁹ per cm and steradian, and 33% of the area of all the transverse lines above 50 cm⁻¹. Together, they have 57572 × 10⁻⁹ per cm and steradian.", "The line at 292 cm⁻¹ is 85% as strong as the strongest, so a small error could make them change places.", "In the vibration at 96 cm⁻¹, with the largest move of an atom taken as 0.1 Å, the first-order changes of length include −0.01 to +0.05 Å for Cd–S (2.52 to 2.57 Å long, and changing most at 2.54) and −0.09 to −0.04 Å for Cd–Te (2.75 to 2.81 Å long, and changing most at 2.81).", "For the three strongest lines above 50 cm⁻¹ by the unsettled areas, the sites with at least 15% of the kinetic energy are: Cd3 (27%), Cd4 (21%), Cd2 (20%) and Cd1 (20%) in the A1 line at 96 cm⁻¹; S2 (59%) and S1 (16%) in the A1 line at 292 cm⁻¹; Cd2 (29%), Cd4 (23%), Cd1 (23%) and Cd3 (21%) in the A1 line at 130 cm⁻¹. An element's sites are numbered in the structure's order.", "With a least direct gap of only 0.21 eV in r²SCAN+rVV10, the Raman strengths are rough, and in our test a gap of 1.2 eV gave ZnO the wrong strongest line. They grow fast as a gap narrows, so any error in the gap shows in them, and a laser of 2.33 eV that is near the real gap, or above it, gives other strengths, by resonance.", "A separate calculation of its harmonic spectrum, by frozen waves, found no imaginary mode at its own wavevectors.", "The remaining notes are on the crystal's structure and ground state.", "In r²SCAN+rVV10, a gap as narrow as this crystal's is often half the real one, or less."]}, "run_times": {"this_property": ["r²SCAN+rVV10 finite-difference Γ-point phonons with their ground state, 2 runs (8 atoms): 1.8 min (196 k-points) and 4.5 min (784 k-points) on 16 vCPUs (AMD EPYC).", "r²SCAN DFPT permittivity and Born charges with their ground state (8 atoms, 196 k-points, 392-point k-mesh for the density and further k-points of its own for the field's response): 97 s on 4 vCPUs (AMD EPYC 9R45).", "r²SCAN DFPT Raman tensors and χ⁽²⁾ with their ground state (8 atoms, 49 k-points, 1,323-point k-mesh for the density and further k-points of its own for the field's response): 8.9 min on 16 vCPUs (AMD EPYC).", "Together these used 4.2 vCPU-hours."]}}